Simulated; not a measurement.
{"material": "amorphous SiO₂/largely crystalline HfO₂ with an oxide layer of 50% Al and 50% Ca, at 3.6×10¹⁴ cations/cm²", "family": "thinner and thicker dipole layers between amorphous silica and largely crystalline hafnia", "design": {"dopant": "Al", "codopant": "Ca", "share": 50, "cations": 4}, "added_cations_1e14_per_cm2": {"Al": 1.81, "Ca": 1.81}, "method": "Learned potentials made this structure. NEP89 quenched the two films, and PET-MAD relaxed them, and then, with every mass set to 25 u, melted the middle of the stack at 5000 K, held it at 3200 K for 4.5 ps, cooled it to 1400 K in 9 ps and then to 100 K, and relaxed it. r²SCAN at 500 eV (PAW, Γ point, dipole correction) then relaxed it for up to 12 steps, towards 0.12 eV/Å. Atoms tagged 0 stayed where the potentials put them, and those tagged 2 moved as one body. The undoped stacks' and crystalline oxides' values were calculated beforehand in the DFT code, with the same PAW files. A threshold shift is the vacuum step of a blank, which is the same stack with a layer of HfO₂, less this stack's. The blank's layer has as many cations as this one. What HSE06 adds to the blank is taken from a blank with eight. No cell was tested for whether bonds still join the silica to the hafnia.", "check_against_measurements": "At this dose the method failed its check. With La, Al and Y, mean shifts from the blank were 0.165 V off, where predicting no shift gives 0.166, though the three came out in the measured order. From the stack with no layer, which wasn't the check's zero, they were 0.05 V off. The measured values were interpolated or scaled from other doses, and the other elements and quantities are unchecked at this one. Measured with Al alone, in other stacks: +40 mV for each 10¹⁴/cm² (Suarez-Segovia et al., IEEE Electron Device Letters), and +0.12 V for 0.56 nm of its oxide (Zheng et al., IEEE Transactions on Electron Devices, 2022). No measured shift was compared for Ca.", "limits": "There is no silicon channel, gate metal or fixed charge, and the layer was put at the interface by hand. The potentials have no explicit long-range electrostatics. PET-MAD's energies favour large dipoles more than r²SCAN's do, so it probably exaggerates differences between layers. The slab's free faces can set its gap. The melt's height is fixed by an assumed volume for each oxide, which the added thickness mostly repeats.", "note": "This is one small glass. Its step scatters from glass to glass by 0.6 to 1.2 V, depending on the layer, so only the mean of many is a prediction. A state's shares are as the DFT code divides it among the atoms, and another division would give other shares.", "zero_of_the_shifts": "The blank only adds HfO₂ to HfO₂, which should shift nothing, yet its vacuum step lies 0.21 ± 0.05 V from that of the stack with no layer, for an unknown cause. So the zero of these shifts is unsure by about that much, and those from the blank were mostly more negative than the measured ones.", "threshold_shift_of_all_cells_V": {"mean": -0.305, "standard_error": 0.076, "cells": 128, "mean_from_the_stack_with_no_layer": -0.091}, "r2SCAN": {"vacuum_step_hafnia_less_silica_eV": -1.942, "slab_gap_eV": 3.585, "highest_filled_state_shares": {"Si": 0.04, "O": 0.95, "Hf": 0.0, "Al": 0.0, "Ca": 0.02}, "lowest_empty_state_shares": {"Si": 0.0, "O": 0.47, "Hf": 0.52, "Al": 0.0, "Ca": 0.01}, "threshold_shift_V": -0.222, "largest_force_left_eV_per_angstrom": 0.092, "dopants": {"Al": {"effective_coordination_number": 3.92, "oxygen_bond_angstrom": 1.767, "share_of_its_oxygens_on_Si": 0.38, "share_of_its_oxygens_on_Hf": 0.62}, "Ca": {"effective_coordination_number": 4.82, "oxygen_bond_angstrom": 2.377, "share_of_its_oxygens_on_Si": 0.5, "share_of_its_oxygens_on_Hf": 0.7}}, "Si_O_Si_bridges": 44, "oxygens_on_one_Si": 8, "O_O_bonds": 0}, "structure_from_the_learned_potentials": {"cell_angstrom": [10.5, 10.5, 28.0], "elements": "Si Si O O Si O Si O O O O O Si O O O Si O O O O Si O O Si O O O O O Si O O O O O O Si O O Si O O O Si O O O O O O Si O Si O O O Si O Si Si O Si Si Si Si Si O Si O Si O O O O Hf O Hf O O Hf O O Hf Hf Hf O Hf Hf O Hf O O O O O O O O Hf Hf O O O Hf Hf O Hf O O O O O Hf O O Hf Hf O O O Hf O O O O O Hf O O O Hf Hf O O O O Hf Hf Hf O O O O Al O Ca Ca O O O O Al", "tags": "111011001010100101001111001110011000111011100111001000000111101000000110222122221111121121111222212122212212221121122211112111211122212211212121111111111", "positions_angstrom": [[8.925, 8.644, 11.373], [9.069, 5.438, 12.792], [9.442, 7.587, 10.262], [8.092, 8.083, 7.961], [0.14, 2.494, 9.216], [8.327, 6.091, 14.086], [3.524, 4.917, 7.987], [3.116, 3.634, 7.042], [9.982, 9.027, 12.505], [4.098, 6.416, 5.495], [4.119, 3.074, 11.606], [0.769, 2.7, 6.066], [10.185, 2.799, 12.078], [2.774, 8.664, 6.465], [2.64, 6.227, 7.628], [7.823, 1.836, 9.729], [5.498, 5.743, 6.127], [0.022, 3.384, 10.592], [1.29, 6.825, 5.539], [4.812, 10.078, 6.059], [3.19, 8.313, 10.602], [4.366, 4.427, 10.774], [10.49, 6.139, 12.595], [5.974, 1.312, 12.327], [6.309, 0.128, 6.253], [5.06, 5.32, 7.634], [4.985, 7.969, 12.431], [3.9, 5.763, 11.56], [3.391, 4.453, 9.493], [6.863, 2.955, 7.696], [2.055, 2.389, 7.022], [5.288, 1.822, 9.662], [2.573, 7.32, 13.115], [10.346, 6.828, 7.88], [1.585, 2.335, 8.58], [8.13, 5.674, 8.974], [0.987, 2.181, 12.769], [8.858, 0.898, 10.46], [9.067, 1.584, 11.928], [6.619, 6.899, 6.071], [0.899, 1.503, 14.267], [10.26, 0.988, 9.675], [6.258, 6.948, 10.269], [3.594, 10.123, 8.494], [2.75, 7.057, 6.234], [8.049, 5.422, 11.553], [5.949, 4.451, 10.33], [5.554, 9.371, 10.267], [6.418, 1.572, 5.494], [9.166, 7.465, 5.639], [9.386, 3.829, 13.06], [3.431, 10.082, 6.888], [10.021, 4.987, 6.129], [7.791, 7.989, 6.354], [2.642, 0.963, 6.524], [6.151, 4.342, 5.52], [6.517, 0.387, 7.838], [3.585, 7.316, 11.867], [8.418, 9.894, 10.489], [3.95, 9.7, 10.051], [4.844, 1.627, 11.257], [9.66, 3.036, 8.049], [7.107, 5.571, 10.254], [9.029, 7.041, 8.8], [10.364, 6.546, 6.269], [6.956, 3.012, 6.063], [6.589, 1.735, 8.724], [8.534, 3.008, 5.667], [9.867, 3.431, 6.474], [1.502, 10.495, 14.345], [6.108, 8.212, 11.262], [7.341, 9.453, 5.801], [5.958, 7.386, 22.5], [8.35, 9.135, 20.493], [3.15, 0.385, 22.448], [5.685, 3.602, 16.814], [5.629, 2.136, 20.689], [9.767, 0.382, 20.978], [5.958, 0.386, 22.5], [3.101, 9.136, 20.491], [10.016, 9.527, 14.411], [9.819, 1.058, 14.49], [1.085, 5.493, 15.238], [3.236, 2.102, 18.376], [0.576, 3.797, 16.59], [7.102, 9.135, 22.078], [1.498, 2.641, 17.957], [5.377, 0.129, 17.119], [4.516, 7.385, 20.973], [2.632, 7.422, 16.883], [0.586, 6.997, 16.689], [9.322, 8.452, 16.327], [9.459, 5.366, 16.631], [5.629, 5.635, 20.688], [3.1, 2.136, 20.491], [0.708, 0.382, 22.504], [3.1, 5.638, 20.491], [4.454, 5.116, 16.594], [8.398, 3.886, 22.452], [8.349, 5.516, 18.393], [1.854, 5.632, 22.078], [5.958, 3.886, 22.502], [0.379, 9.134, 20.69], [0.814, 7.961, 14.873], [7.103, 5.634, 22.078], [1.853, 2.133, 22.078], [6.829, 1.547, 17.26], [7.103, 2.134, 22.079], [0.708, 3.883, 22.506], [3.149, 3.885, 22.446], [5.419, 9.266, 15.626], [4.157, 7.459, 18.863], [8.35, 2.136, 20.494], [7.198, 8.372, 15.793], [7.976, 9.654, 14.504], [3.15, 7.386, 22.449], [9.766, 7.383, 20.978], [4.517, 3.886, 20.974], [0.781, 8.811, 17.976], [9.544, 3.969, 18.894], [4.346, 0.311, 18.9], [3.364, 5.745, 18.093], [0.378, 5.633, 20.692], [6.983, 3.823, 15.336], [9.43, 2.673, 16.636], [9.424, 7.23, 18.818], [0.378, 2.134, 20.693], [2.758, 8.929, 18.295], [4.19, 3.822, 18.789], [1.442, 2.618, 15.263], [0.71, 7.383, 22.503], [1.855, 9.132, 22.077], [9.766, 3.883, 20.979], [7.17, 9.347, 17.567], [8.399, 7.386, 22.453], [8.399, 0.384, 22.451], [9.476, 0.518, 18.799], [9.135, 9.15, 18.254], [4.518, 0.387, 20.975], [8.463, 2.257, 18.239], [5.628, 9.136, 20.688], [1.407, 5.402, 17.816], [8.35, 5.637, 20.493], [7.033, 3.988, 18.263], [7.982, 5.25, 15.536], [3.682, 0.445, 11.069], [7.588, 1.561, 13.82], [3.096, 8.955, 14.866], [3.276, 10.125, 16.862], [7.505, 8.259, 12.069], [7.208, 6.436, 16.655], [4.429, 1.994, 16.701], [1.15, 6.538, 13.813]]}, "structure_after_r2SCAN": {"cell_angstrom": [10.5, 10.5, 28.0], "elements": "Si Si O O Si O Si O O O O O Si O O O Si O O O O Si O O Si O O O O O Si O O O O O O Si O O Si O O O Si O O O O O O Si O Si O O O Si O Si Si O Si Si Si Si Si O Si O Si O O O O Hf O Hf O O Hf O O Hf Hf Hf O Hf Hf O Hf O O O O O O O O Hf Hf O O O Hf Hf O Hf O O O O O Hf O O Hf Hf O O O Hf O O O O O Hf O O O Hf Hf O O O O Hf Hf Hf O O O O Al O Ca Ca O O O O Al", "tags": "111011001010100101001111001110011000111011100111001000000111101000000110222122221111121121111222212122212212221121122211112111211122212211212121111111111", "positions_angstrom": [[8.906, 8.642, 11.368], [9.06, 5.419, 12.763], [9.437, 7.583, 10.267], [8.092, 8.083, 7.961], [0.137, 2.481, 9.204], [8.336, 6.095, 14.045], [3.524, 4.917, 7.987], [3.116, 3.634, 7.042], [9.952, 9.045, 12.508], [4.098, 6.416, 5.495], [4.09, 3.093, 11.592], [0.769, 2.7, 6.066], [10.184, 2.784, 12.061], [2.774, 8.664, 6.465], [2.64, 6.227, 7.628], [7.806, 1.831, 9.746], [5.498, 5.743, 6.127], [0.02, 3.363, 10.58], [1.29, 6.825, 5.539], [4.812, 10.078, 6.059], [3.174, 8.331, 10.612], [4.342, 4.45, 10.773], [10.481, 6.121, 12.55], [5.946, 1.354, 12.307], [6.309, 0.128, 6.253], [5.06, 5.32, 7.634], [4.971, 7.965, 12.43], [3.881, 5.776, 11.578], [3.362, 4.48, 9.497], [6.863, 2.955, 7.696], [2.055, 2.389, 7.022], [5.274, 1.842, 9.643], [2.537, 7.347, 13.118], [10.346, 6.828, 7.88], [1.585, 2.335, 8.58], [8.13, 5.674, 8.974], [0.993, 2.204, 12.773], [8.855, 0.881, 10.44], [9.092, 1.548, 11.911], [6.619, 6.899, 6.071], [0.854, 1.568, 14.284], [10.244, 0.971, 9.635], [6.258, 6.964, 10.256], [3.594, 10.123, 8.494], [2.75, 7.057, 6.234], [8.024, 5.405, 11.541], [5.92, 4.47, 10.321], [5.54, 9.384, 10.282], [6.418, 1.572, 5.494], [9.166, 7.465, 5.639], [9.361, 3.809, 13.031], [3.431, 10.082, 6.888], [10.021, 4.987, 6.129], [7.791, 7.989, 6.354], [2.642, 0.963, 6.524], [6.151, 4.342, 5.52], [6.517, 0.387, 7.838], [3.56, 7.329, 11.874], [8.401, 9.882, 10.473], [3.94, 9.71, 10.052], [4.819, 1.654, 11.232], [9.66, 3.036, 8.049], [7.091, 5.577, 10.239], [9.029, 7.041, 8.8], [10.364, 6.546, 6.269], [6.956, 3.012, 6.063], [6.589, 1.735, 8.724], [8.534, 3.008, 5.667], [9.867, 3.431, 6.474], [1.447, 10.559, 14.381], [6.094, 8.215, 11.261], [7.341, 9.453, 5.801], [5.726, 7.515, 22.512], [8.118, 9.264, 20.505], [2.918, 0.514, 22.46], [5.536, 3.708, 16.775], [5.397, 2.265, 20.701], [9.535, 0.511, 20.99], [5.725, 0.515, 22.513], [2.869, 9.266, 20.503], [9.949, 9.608, 14.394], [9.771, 1.136, 14.482], [0.962, 5.568, 15.233], [3.066, 2.238, 18.396], [0.425, 3.892, 16.584], [6.87, 9.264, 22.09], [1.323, 2.734, 17.96], [5.218, 0.262, 17.113], [4.284, 7.515, 20.986], [2.489, 7.514, 16.889], [0.462, 7.088, 16.656], [9.225, 8.583, 16.306], [9.318, 5.479, 16.647], [5.397, 5.764, 20.7], [2.868, 2.266, 20.503], [0.476, 0.511, 22.516], [2.868, 5.768, 20.504], [4.313, 5.24, 16.61], [8.166, 4.016, 22.464], [8.165, 5.66, 18.386], [1.622, 5.762, 22.091], [5.726, 4.016, 22.514], [0.146, 9.263, 20.703], [0.723, 8.018, 14.838], [6.871, 5.764, 22.091], [1.621, 2.262, 22.091], [6.653, 1.708, 17.27], [6.87, 2.264, 22.091], [0.476, 4.013, 22.519], [2.917, 4.015, 22.459], [5.329, 9.46, 15.577], [3.995, 7.573, 18.878], [8.118, 2.266, 20.506], [7.092, 8.547, 15.766], [7.912, 9.764, 14.453], [2.918, 7.515, 22.462], [9.534, 7.512, 20.991], [4.285, 4.016, 20.986], [0.644, 8.92, 17.98], [9.342, 4.106, 18.905], [4.142, 0.436, 18.899], [3.208, 5.858, 18.094], [0.146, 5.763, 20.704], [6.838, 3.968, 15.327], [9.261, 2.789, 16.635], [9.215, 7.374, 18.841], [0.145, 2.263, 20.706], [2.616, 9.036, 18.294], [3.997, 3.954, 18.809], [1.332, 2.708, 15.284], [0.478, 7.512, 22.516], [1.623, 9.261, 22.09], [9.534, 4.012, 20.992], [7.063, 9.517, 17.533], [8.167, 7.515, 22.465], [8.167, 0.513, 22.463], [9.288, 0.655, 18.814], [9.024, 9.283, 18.238], [4.285, 0.516, 20.988], [8.292, 2.394, 18.241], [5.396, 9.266, 20.7], [1.257, 5.495, 17.804], [8.118, 5.767, 20.506], [6.852, 4.145, 18.235], [7.863, 5.378, 15.516], [3.665, 0.465, 11.054], [7.556, 1.637, 13.766], [3.036, 9.02, 14.851], [3.176, 10.166, 16.833], [7.49, 8.259, 12.071], [7.097, 6.603, 16.596], [4.249, 2.106, 16.716], [1.087, 6.59, 13.79]]}, "run_times": ["melt and quench of 2 cells with the learned potential PET-MAD, 64 runs (153 atoms): 3,004 to 7,152 s each on 4 vCPUs (AMD EPYC).", "r²SCAN relaxation, 128 runs (153 atoms): 80 to 699 s each on 16 vCPUs (AMD EPYC, Intel Xeon).", "HSE06 single point, 4 runs (153 atoms): 375 to 753 s each on 16 vCPUs (AMD EPYC, Intel Xeon)."]}